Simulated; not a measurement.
{"formula": "Sc6C2O", "space_group": "C2/m", "property": "plasma frequency and Fermi velocity", "method": {"name": "r²SCAN", "program": "The DFT code and BoltzTraP2 26.3.1", "known_error": "In our tests on 28 metals, its plasma frequencies missed the measured ones by 13% in the median and were mostly too high, most of all in the magnets Fe and FeSn, at 1.7 and 2.6 times the measured."}, "notes": ["BoltzTraP2 interpolated the bands from 3033 irreducible k-points. The sums over the Fermi surface are at 300 K, without spin–orbit coupling. The plasma frequency is Drude's, unscreened. All electrons are taken to have one mean free path λ, which isn't calculated. Correlations that make electrons heavier are left out."], "values": {"plasma_frequency_eV": 2.63, "rms_fermi_velocity_1e5_m_per_s": 2.88, "resistivity_times_mean_free_path_1e-16_ohm_m2": 21.2, "lowest_plasma_frequency_eV": 1.34, "highest_plasma_frequency_eV": 3.39, "resistivity_times_mean_free_path_along_best_axis_1e-16_ohm_m2": 12.7, "resistivity_times_mean_free_path_along_worst_axis_1e-16_ohm_m2": 79.1}, "structure": {"cell": {"a": 14.289, "b": 3.294, "c": 6.611, "beta": 103.9}, "sites": [["Sc", "4i", 0.1622, 0, 0.0948], ["Sc", "4i", 0.1698, 0, 0.5695], ["Sc", "4i", 0.4956, 0, 0.7598], ["C", "4i", 0.3366, 0, 0.6734], ["O", "2a", 0, 0, 0]], "relaxed_in": "r²SCAN", "starting_structure": "a calculated one from the Alexandria database"}, "ground_state": {"method": "r²SCAN", "program": "dft", "energy_above_hull_meV_per_atom": 29, "magnetic_order": "none"}, "notes_on_the_results": {"notes": ["The plasma frequency is 3.39 eV along b, 2.73 at 29° from [101] and 1.34 at 13° from [10−1], with a root mean square of 2.63. On their own k-mesh, these sums have 0.54 states per eV and atom at the Fermi level.", "The resistivity times λ is 12.7 × 10⁻¹⁶ Ω m² along b, 20.0 at 29° from [101] and 79.1 at 12° from [10−1], with a harmonic mean of 21.2."]}, "run_times": {"this_property": ["r²SCAN single point with band energies, 8 runs (9 atoms, 288 k-points): from 9 s (bands at 144 k-points) to 21 s (bands at 1,516 k-points) on 16 vCPUs (AMD EPYC), summing to 1.9 min.", "BoltzTraP2, band interpolation and Boltzmann transport, 4 runs (9 atoms, 5 bands): from 3 s (144 irreducible k-points) to 47 s (3,033 irreducible k-points) on 4 vCPUs (AMD EPYC), summing to 60 s.", "Together these used 34 vCPU-minutes."]}}